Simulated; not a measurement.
{"formula": "NaPb2InCl6", "space_group": "R3", "property": "refractive index and optical absorption", "method": {"name": "r²SCAN+rVV10 by independent particles, moved to HSE06's gap, without excitons, local fields, phonons or spin–orbit coupling", "program": "dft", "known_error": "In our tests on 54 crystals with direct gaps over 1.2 eV, it missed the refractive index measured below the gap by 3% on average, while Abbe numbers were about a quarter too high, and absorption near the edge was often only half the measured."}, "notes": ["If p, d or f levels of Pb form a band edge, spin–orbit coupling mixes them, which can brighten a weak or forbidden transition, though not one that parity forbids, and can shrink the spread between polarisations.", "The onsets share the error of HSE06's gap. In our tests on 56 compounds of Tl, Pb or Bi, HSE06 without spin–orbit coupling missed the measured gap by 0.5 eV on average, and was usually too wide.", "If this is a halide perovskite, its gap with the coupling is far too narrow: in our tests by 0.5 eV with germanium, and in static cubic cells by 1.1 to 2.1 with tin and 1.5 with lead.", "Coordinates of k are in the reciprocal axes of the conventional cell.", "The remaining notes are on the crystal's structure and ground state.", "Without spin–orbit coupling, the gap in r²SCAN+rVV10 of a halide of Tl or Pb is typically about 10% too narrow.", "With spin–orbit coupling a gap in r²SCAN+rVV10 is usually too narrow, so it needn't be nearer the real one than the gap without."], "caution": "Some of these results are doubtful; see the notes after them.", "values": {"refractive_index_at_long_wavelengths": 2.02, "electronic_permittivity": 4.08, "refractive_index_at_589_nm": 2.1, "refractive_index_at_589_nm_by_polarisation": {"across c": 2.1, "along c": 2.11}, "birefringence_at_long_wavelengths": 0.005, "birefringence_at_589_nm": 0.014, "abbe_number": 16, "onset_of_direct_absorption_at_1_per_μm_eV": 3.46, "onset_above_band_gap_eV": 0.04, "onset_of_direct_absorption_at_10_per_μm_eV": 3.58, "direct_absorption_at_589_nm_per_μm": 0, "efficiency_of_an_ideal_solar_cell_0.5_μm_thick_by_direct_absorption_percent": 1.4}, "structure": {"cell": {"a": 7.657, "c": 17.155}, "sites": [["Na", "3a", 0, 0, 0], ["Pb", "3a", 0, 0, 0.2262], ["Pb", "3a", 0, 0, 0.7105], ["In", "3a", 0, 0, 0.4714], ["Cl", "9b", 0.0375, 0.3954, 0.2703], ["Cl", "9b", 0.0867, 0.7054, 0.7821]], "relaxed_in": "r²SCAN+rVV10", "starting_structure": "a calculated one from the Alexandria database"}, "ground_state": {"method": "r²SCAN+rVV10", "program": "dft", "energy_above_hull_meV_per_atom": 70, "magnetic_order": "none"}, "notes_on_the_results": {"notes": ["Every transition is moved up by 0.53 eV, which makes the least direct gap 3.46 eV, as in HSE06. The band gap in HSE06 is 3.42 eV, and without phonons nothing is absorbed between the two.", "The transition across r²SCAN+rVV10's least direct gap, at the zone-boundary point k = (0, 0, 1.5), is weak: its Kane energy 2|p|²/m is 0.80 eV, as a mean over polarisations (0.00 across c and 2.4 along c). The first transition at that point whose mean Kane energy is 1 eV or more lies 2.15 eV higher.", "Some polarisation reaches 1 per μm at 3.46 eV, and at 3.56 eV all of them do, a spread of 0.10 eV. By axis, it is first reached at 3.56 eV across c and 3.46 eV along c.", "Up to 10 eV, the mean ε₂, smoothed by 0.1 eV, has peaks of 1.4 at 3.7 eV and 7.7 at 6.2 eV.", "Spin–orbit coupling, which is left out, narrows the least direct gap by 0.41 eV, and may move the onsets by as much. A solar cell's efficiency could be far from this one.", "The remaining notes are on the crystal's structure and ground state.", "The crystal's relaxation moved far from the starting structure."]}, "run_times": {"this_property": ["HSE06 single point with band energies (10 atoms, 50 k-points, bands at 3 k-points): 28 s on 16 vCPUs (Intel Xeon).", "r²SCAN+rVV10 single point with independent-particle optics (10 atoms, 4×4×4 k-mesh, 98 bands, k·p interpolation between the k-points): 39 s on 4 vCPUs (Intel Xeon).", "r²SCAN+rVV10 single point with independent-particle optics (10 atoms, 4×4×4 k-mesh, 1 k-point for the optics, 23 empty bands): 28 s on 4 vCPUs (Intel Xeon).", "Together these used 12 vCPU-minutes."]}}